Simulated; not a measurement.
{"formula": "Ag2SiTeS4", "space_group": "P1", "property": "surface energy and band edges", "of": {"face": "(0 1 0)", "terminations": ["Te, with S at 0.52 Å beneath it as cut", "Ag, with S at 0.43 Å beneath it as cut"]}, "method": {"name": "r²SCAN+rVV10 on a slab", "program": "dft"}, "notes": ["The slab's two sides differ, so its energy and stress are their means, and any pair of numbers is in the order of the terminations.", "The slab is bare and stoichiometric. A learned potential (PET-OMat) chose its cut.", "The values leave out spin–orbit coupling.", "The remaining notes are on the crystal's structure and ground state.", "r²SCAN+rVV10 puts Cu's and Ag's filled d levels too high, so such a compound's gap is typically 0.6 to 1.1 eV too narrow, and can close."], "caution": "Some of these results are doubtful; see the notes after them.", "values": {"mean_surface_energy_J_per_m2": null, "ionisation_energy_eV": null, "electron_affinity_eV": null}, "structure": {"cell": {"a": 5.889, "b": 6.099, "c": 6.339, "alpha": 107.43, "beta": 114.64, "gamma": 106.56}, "sites": [["Ag", "1a", 0, 0, 0], ["Ag", "1a", -0.0415, 0.314, 0.5721], ["Si", "1a", 0.3673, 0.8743, 0.6655], ["Te", "1a", 0.6121, 0.4493, 0.2135], ["S", "1a", 0.0026, -0.1126, 0.3839], ["S", "1a", 0.3082, 0.8227, 0.9568], ["S", "1a", 0.4356, 0.5498, 0.5313], ["S", "1a", 0.7343, 0.2305, 0.8412]], "relaxed_in": "r²SCAN+rVV10", "starting_structure": "a calculated one from the Alexandria database", "slab": {"atoms": 32, "thickness_A": 20.5, "surface_cell": {"a": 5.89, "b": 6.34, "gamma": 114.6}}}, "ground_state": {"method": "r²SCAN+rVV10", "program": "dft", "energy_above_hull_meV_per_atom": 59, "magnetic_order": "none"}, "notes_on_the_results": {"notes": ["As cut, the slab has an electric field inside, from a polar cut or from charge that passes between its sides, and it wasn't relaxed. Another termination of this face needn't have one. Such a field tilts a slab's levels, and makes its energy depend on its thickness. So its figures are unreliable, and none is given as a value.", "The cut breaks 5.9 Ag–S (2.73 to 2.93 Å), 5.9 Ag–Te (2.87 to 3.23 Å) and 2.9 Te–S (2.82 Å) bonds per nm², besides 2.9 Ag–S (3.21 Å) contacts, for the two new faces together.", "The remaining notes are on the crystal's structure and ground state.", "The crystal's relaxation moved far from the starting structure."], "on_the_method": {"known_error": "None applies, since it gives no value."}}, "run_times": {"this_property": ["The learned potential PET-OMat, first guess at the structure, which DFT may not use (8 atoms): 9 s on 4 vCPUs (AMD EPYC).", "The learned potential PET-OMat, screening and relaxations of candidate slabs, 5 runs (at most 128 atoms): from 56 s (1 face) to 3.7 min (13 faces) on 16 vCPUs, summing to 8.2 min.", "r²SCAN+rVV10 single point, 23 runs: from 10 s (16 atoms, 40 k-points) to 7.4 min (64 atoms, 45 k-points, cell with vacuum) on 16 vCPUs, summing to 34 min.", "r²SCAN+rVV10 single point, 5 runs (8 atoms): from 14 s (80 k-points) to 31 s (108 k-points) on 4 vCPUs (Intel Xeon), summing to 2.0 min.", "r²SCAN+rVV10 relaxation in a fixed cell (48 atoms, 6 k-points, cell with vacuum, 14 steps): 2.1 min on 16 vCPUs (Intel Xeon).", "r²SCAN+rVV10 single point with band energies, 2 runs (8 atoms, bands at 1 k-point): 13 s (4×4×4 k-mesh) and 16 s (100 k-points) on 4 vCPUs (Intel Xeon).", "HSE06 single point with band energies (8 atoms, 100 k-points, bands at 7 k-points): 22 s on 16 vCPUs (AMD EPYC).", "Together these used 12 vCPU-hours.", "These runs were for 9 cuts of its faces together."]}}